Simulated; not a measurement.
{"formula": "ZnAlPSe", "space_group": "R3m", "property": "point defect", "of": {"defect": "C on P's site"}, "method": {"name": "r²SCAN supercell at one k-point, searched from several starting structures in PBEsol, corrected for its size, and set against HSE06's band edges", "program": "VASP 6.6.1, with our DFT code for the band edges and the permittivity, and pydefect 0.10.1 for the correction", "known_error": "Twenty-four acceptors' levels were 0.26 eV from measured ones on average, and mostly too deep; formation energies were 0.5 eV off for Schottky and Frenkel pairs, nearly all in halides, and a like calculation of neutral oxygen vacancies was 0.8 eV off."}, "notes": ["Charges from +1 to −1 were calculated, in a supercell of 48 atoms whose images lie 10.4 Å apart. There, at one mean-value k-point, away from Γ, VASP relaxed eight defect structures with PBEsol, and then, with r²SCAN, the best at each charge that the defect held. A relaxation stops, often at its first step in the second functional, once it is predicted to gain under 4 meV more in the first or 8 meV in the second, and that gain is counted. One that runs out of steps may have up to 50 meV left. The size correction (after Kumagai and Oba) uses a static permittivity of 9.4 to 9.6 by axis.", "The remaining notes are on the crystal's structure and ground state.", "The gap in r²SCAN is typically 20 to 30% too narrow, by our tests."], "caution": "Some of these results are doubtful; see the notes after them.", "values": {"host_band_gap_eV": 2.91, "stable_charges": [0, -1], "transition_levels": [{"charges": "0/-1", "above_valence_band_eV": 0.09, "below_conduction_band_eV": 2.82, "kind": "shallow acceptor"}], "formation_energy_with_fermi_level_at_valence_band_top_eV": {"0": 2.64, "-1": 2.73}, "formation_energy_with_fermi_level_in_mid_gap_eV": 1.28, "growth_for_these_energies": {"favours_the_defect": "most", "chemical_potentials_from_elements_at_0_K_eV": {"C": 0.0, "P": -1.11}, "in_equilibrium_with": ["the phases into which the crystal would decompose, in its place", "elemental C", "solid AlP from the Materials Project", "solid Al₄C₃ from the Materials Project"]}}, "structure": {"cell": {"a": 3.924, "c": 19.337}, "sites": [["Zn", "3a", 0, 0, 0], ["Al", "3a", 0, 0, 0.4908], ["P", "3a", 0, 0, 0.1207], ["Se", "3a", 0, 0, 0.617]], "relaxed_in": "r²SCAN", "starting_structure": "a calculated one, made by putting other elements into a structure from the Materials Project or the Crystallography Open Database and relaxing it with the learned potential PET-OMat"}, "ground_state": {"method": "r²SCAN", "program": "our DFT code", "energy_above_hull_meV_per_atom": 9, "magnetic_order": "none"}, "notes_on_the_results": {"notes": ["Aligned by the mean electrostatic potential, HSE06's valence-band top lies 0.33 eV below r²SCAN's, and its conduction-band bottom 0.10 eV above r²SCAN's, whose gap is 2.49 eV with the supercell's settings. Unless it is said below, a deep level stays put while those edges move, so its depth changes by that edge's shift.", "The level (0/−1) is shallow: no deeper state of its hole was found by a search that began in PBEsol, and a hydrogen-like model with a calculated band mass of 0.62 free-electron masses binds it by roughly 0.094 eV.", "At a charge of −1, it has 3 Al at 2.00 Å and 1 Zn at 2.03 Å, where P had 1 Zn at 2.33 Å and 3 Al at 2.37 Å.", "These energies put the crystal 9 meV per atom above its competing phases of other formulas, which is within the functional's error, so it is taken as level with them, which narrows the chemical potentials' range or fixes them.", "With the Fermi level less than 0.18 eV below the conduction-band bottom its energy is below zero, so it would form until it had pushed the Fermi level back.", "Only the nearest neighbours are listed, so longer bonds may be left out. HSE06 often makes so wide a gap too narrow, by a few tenths of an eV or, in the widest, by over 2 eV, so levels may lie further from one edge or both than is given, and one just inside the true gap may be missed. The edges' error also passes into the formation energies of charged states, and of those with a shallow or localised carrier."]}, "run_times": {"this_property": ["Our DFT code, r²SCAN single point (4 atoms, 108 k-points): 4 s on 4 vCPUs (Intel Xeon 6975P-C).", "Our DFT code, HSE06 single point (4 atoms, 108 k-points): 13 s on 16 vCPUs (AMD EPYC).", "Our DFT code, r²SCAN single point with band energies (4 atoms, 256 k-points, bands at 4 k-points): 7 s on 4 vCPUs (AMD EPYC).", "Our DFT code, r²SCAN DFPT Γ-point phonons, permittivity and Born charges with their ground state (4 atoms, 196 k-points, further k-points of its own for the field's response): 34 s on 4 vCPUs (AMD EPYC).", "pydefect, finite-size charge corrections, 7 runs: 2 s each on 4 vCPUs (AMD EPYC), summing to 14 s.", "Its runs, timed or not, include those on the perfect crystal, and any on an element, but not those behind its hull of competing phases."]}}